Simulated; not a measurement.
{"formula": "PtAu2Sn8", "space_group": "C2/m", "property": "Mössbauer parameters", "of": {"nucleus": "197Au"}, "method": {"name": "r²SCAN", "program": "dft", "known_error": "Those of linear gold(I) were 11 to 38% too small, and those of square-planar gold(III) up to 1.9 mm/s off, most of all where the measured one is near zero."}, "notes": ["Spin–orbit coupling is left out, which can move the gradients at and beside Pt, Au and Sn. In our tests it moved some heavy elements' by next to nothing, and Bi's in Bi₂Se₃ by over half.", "The line was fitted to shifts from −1.47 to +2.45 mm/s, so one outside that range may be further off.", "The remaining notes are on the crystal's structure and ground state.", "r²SCAN puts grey tin, the reference for Sn, about 0.1 eV per atom too far below white tin, the metal (against the real difference in Mehl et al., arXiv:2010.07168). So a metal's formation energy can be about 0.1 eV too high for each Sn atom, as our fit to measured intermetallics also finds, with a wide scatter. That changes its energy above the hull only where elemental Sn is a competing phase."], "structure": {"cell": {"a": 26.31, "b": 3.731, "c": 5.669, "beta": 94.86}, "sites": [["Pt", "2a", 0, 0, 0], ["Au", "4i", 0.3694, 0, 0.4443], ["Sn", "4i", 0.0931, 0, 0.2245], ["Sn", "4i", 0.1736, 0, 0.8839], ["Sn", "4i", 0.2786, 0, 0.6805], ["Sn", "4i", 0.4658, 0, 0.2844]], "relaxed_in": "r²SCAN", "starting_structure": "a calculated one from the Alexandria database"}, "values": {"sites": {"Au": {"isomer_shift_mm_per_s": null, "quadrupole_splitting_mm_per_s": 1.39, "Vzz_1e21_V_per_m2": 12.7, "asymmetry": 0.45, "Vzz_axis": "along b"}}}, "ground_state": {"method": "r²SCAN", "program": "dft", "energy_above_hull_meV_per_atom": 62, "magnetic_order": "none"}, "notes_on_the_results": {"notes": ["The parameters are for atoms at rest. Velocities are for the γ ray of 77.3 keV. The splitting has the sign of eQVzz, for the ground level's tabulated quadrupole moment Q of +547 mb (Stone, IAEA, INDC(NDS)-0833, 2021).", "At Au the isomer shift comes out as +4.06 mm/s.", "By Löwdin's projections in the DFT code, Au's d orbitals hold 9.57 electrons, and dxy + dx²−y² − (dxz + dyz)/2 − dz² is −0.02, with z along the axis of Vzz. These counts move charge from anions to cations, so they compare only between sites with like neighbours, and to about 0.03 electron. A positive imbalance makes Vzz more positive, but uneven p orbitals, which aren't counted, often outweigh it.", "The isomer shift is against a source in Pt, from the density at the nucleus by a straight line that is fitted to the measured shifts of 12 sites. It misses those by nearly a fifth of their range, so the shift isn't given as a value."]}, "run_times": {"this_property": ["r²SCAN single point with electric field gradients (11 atoms, 720 k-points): 25 s on 16 vCPUs (Intel Xeon).", "r²SCAN single point with electric field gradients on a coarser k-mesh as a check (11 atoms, 405 k-points): 65 s on 4 vCPUs (Intel Xeon).", "r²SCAN single point (11 atoms, 405 k-points): 21 s on 16 vCPUs (AMD EPYC).", "Together these used 17 vCPU-minutes."]}}